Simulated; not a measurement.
{"series": "Hf on C's site in different crystals, at a charge of +2, as a scatterer of heat", "what_changes": "the host, in order of its own conductivity", "about": "These values are gathered from the members' own records, and the series may have further members that aren't given here. A pair of members is compared in the methods that have both. The methods disagree on it if two put it in opposite orders, each by more than any stated margin, and it's otherwise too close to tell if one is within that margin. Signs are counted likewise. A percentage is null where the mean size is within the margin. Agreement between methods doesn't show that they're right.", "quantities": [{"quantity": "the thermal resistivity that 1e20 defects per cm³ add at 300 K, in m K/kW", "methods_and_checks": ["Each value is from VASP's force constants in that method, our T-matrix for one defect, and phono3py's Boltzmann equation, with our own sum over the three lowest branches. HSE06 and PBEsol take part of their force constants from r²SCAN, so the three aren't independent. Scattering by free carriers is left out, and for dopants that give them the measured added resistivity is typically four times r²SCAN's. For other impurities r²SCAN's is typically off by a factor of 1.6, either way. Both missed our pass mark of 1.5. Defects nearly always lower the conductivity, so the tally of signs says little here."], "members": [{"member": "4H-SiC", "note": "It's at 2b (0.3333, 0.6667, 0.4381). In r²SCAN the guest has moved 1.5 Å off the site of the C that it replaces, so it isn't a plain substitution, and is more like an interstitial beside a vacancy.", "r²SCAN": 9.47, "HSE06": 9.21, "PBEsol": 9.95}, {"member": "3C-SiC", "note": "In r²SCAN the guest has moved 1.3 Å off the site of the C that it replaces, so it isn't a plain substitution, and is more like an interstitial beside a vacancy.", "r²SCAN": 8.08, "HSE06": 7.96, "PBEsol": 8.64}], "agreement": {"all methods": {"on_each_member's_sign": {"agree": 2, "disagree": 0}, "on_each_pair's_order": {"agree": 1, "disagree": 0}}, "HSE06 against r²SCAN": {"on_each_member's_sign": {"agree": 2, "disagree": 0}, "on_each_pair's_order": {"agree": 1, "disagree": 0}, "mean_difference": -0.19, "mean_absolute_difference_as_percent_of_the_mean_size": 2.2, "mean_absolute_difference_in_changes_between_members_as_percent_of_their_mean_size": 10.1}, "PBEsol against r²SCAN": {"on_each_member's_sign": {"agree": 2, "disagree": 0}, "on_each_pair's_order": {"agree": 1, "disagree": 0}, "mean_difference": 0.52, "mean_absolute_difference_as_percent_of_the_mean_size": 5.9, "mean_absolute_difference_in_changes_between_members_as_percent_of_their_mean_size": 5.8}}}, {"quantity": "the fall in the conductivity, as a mean over directions, at 300 K with 1e20 defects per cm³, in per cent", "methods_and_checks": ["Each value is from VASP's force constants in that method, our T-matrix for one defect, and phono3py's Boltzmann equation, with our own sum over the three lowest branches. HSE06 and PBEsol take part of their force constants from r²SCAN, so the three aren't independent. Scattering by free carriers is left out, and for dopants that give them the measured added resistivity is typically four times r²SCAN's. For other impurities r²SCAN's is typically off by a factor of 1.6, either way. Both missed our pass mark of 1.5. Defects nearly always lower the conductivity, so the tally of signs says little here."], "members": [{"member": "4H-SiC", "note": "It's at 2b (0.3333, 0.6667, 0.4381). In r²SCAN the guest has moved 1.5 Å off the site of the C that it replaces, so it isn't a plain substitution, and is more like an interstitial beside a vacancy.", "r²SCAN": 79.6, "HSE06": 80.7, "PBEsol": 80.5}, {"member": "3C-SiC", "note": "In r²SCAN the guest has moved 1.3 Å off the site of the C that it replaces, so it isn't a plain substitution, and is more like an interstitial beside a vacancy.", "r²SCAN": 79.4, "HSE06": 80.5, "PBEsol": 80.0}], "agreement": {"margin": 1.0, "all methods": {"on_each_member's_sign": {"agree": 2, "disagree": 0}, "on_each_pair's_order": {"agree": 0, "disagree": 0, "too_close_to_tell": 1}}, "HSE06 against r²SCAN": {"on_each_member's_sign": {"agree": 2, "disagree": 0}, "on_each_pair's_order": {"agree": 0, "disagree": 0, "too_close_to_tell": 1}, "mean_difference": 1.1, "mean_absolute_difference_as_percent_of_the_mean_size": 1.4, "mean_absolute_difference_in_changes_between_members_as_percent_of_their_mean_size": null}, "PBEsol against r²SCAN": {"on_each_member's_sign": {"agree": 2, "disagree": 0}, "on_each_pair's_order": {"agree": 0, "disagree": 0, "too_close_to_tell": 1}, "mean_difference": 0.75, "mean_absolute_difference_as_percent_of_the_mean_size": 0.9, "mean_absolute_difference_in_changes_between_members_as_percent_of_their_mean_size": null}}}, {"quantity": "the guest's mean stiffness against being moved alone, as a change in per cent from that of the atom that it replaces", "methods_and_checks": ["Each value is from VASP's force constants in that method, our T-matrix for one defect, and phono3py's Boltzmann equation, with our own sum over the three lowest branches. HSE06 and PBEsol take part of their force constants from r²SCAN, so the three aren't independent. Scattering by free carriers is left out, and for dopants that give them the measured added resistivity is typically four times r²SCAN's. For other impurities r²SCAN's is typically off by a factor of 1.6, either way. Both missed our pass mark of 1.5."], "members": [{"member": "4H-SiC", "note": "It's at 2b (0.3333, 0.6667, 0.4381). In r²SCAN the guest has moved 1.5 Å off the site of the C that it replaces, so it isn't a plain substitution, and is more like an interstitial beside a vacancy.", "r²SCAN": 31.0, "HSE06": 30.0, "PBEsol": 31.0}, {"member": "3C-SiC", "note": "In r²SCAN the guest has moved 1.3 Å off the site of the C that it replaces, so it isn't a plain substitution, and is more like an interstitial beside a vacancy.", "r²SCAN": 38.0, "HSE06": 37.0, "PBEsol": 38.0}], "agreement": {"margin": 2.0, "all methods": {"on_each_member's_sign": {"agree": 2, "disagree": 0}, "on_each_pair's_order": {"agree": 1, "disagree": 0}}, "HSE06 against r²SCAN": {"on_each_member's_sign": {"agree": 2, "disagree": 0}, "on_each_pair's_order": {"agree": 1, "disagree": 0}, "mean_difference": -1.0, "mean_absolute_difference_as_percent_of_the_mean_size": 2.9, "mean_absolute_difference_in_changes_between_members_as_percent_of_their_mean_size": 0.0}, "PBEsol against r²SCAN": {"on_each_member's_sign": {"agree": 2, "disagree": 0}, "on_each_pair's_order": {"agree": 1, "disagree": 0}, "mean_difference": 0.0, "mean_absolute_difference_as_percent_of_the_mean_size": 0.0, "mean_absolute_difference_in_changes_between_members_as_percent_of_their_mean_size": 0.0}}}]}